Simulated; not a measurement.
{"formula": "Zr3Ti3GeSi2", "space_group": "P-62m", "property": "orbital make-up of the electronic states", "method": {"name": "r²SCAN, with Löwdin's projections of the states", "program": "our DFT code", "known_error": "In our tests on 61 crystals, our DFT code and VASP agreed within 0.05 eV on a centre and 1 point on a share nine times in ten, but another choice of orbitals often changes a share by 10 to 60% of itself, and typically moves a centre by 0.1 eV, or by 0.3 for an early metal's d and 0.7 for a metal's p."}, "notes": ["Our DFT code projects the states on free atoms' orbitals, made orthogonal by Löwdin's method, and our own script averages over energy, so counts and shares are approximate.", "A shell's centre is the mean energy of the middle 80% of its filled states, over all its element's atoms, and its marks are the means around their 10% and 90% points. Its count includes its share of the bonds, so a formally empty shell has one too.", "Energies are from the Fermi level, and states are counted down to −17 eV. A shell may have gaps between its marks, so its centre is a mean and needn't be a level. Weight in a distant band can pull a mark far out, and the centre too.", "Densities of states are of both spins, and are converged to about 5%, except beside narrow peaks and in dips. Those at the Fermi level are averaged over about 0.1 eV, so beside a steep edge they take in its tail.", "The rest of the states lies in shells that aren't named, such as most elements' outer s, or in no orbital, as between the atoms. Most metals' empty p shells aren't projected on, so their neighbours' counts and shares take in part of that weight."], "structure": {"cell": {"a": 7.07, "c": 3.694}, "sites": [["Zr", "3f", 0.4081, 0, 0], ["Ti", "3g", 0.7467, 0, 0.5], ["Ge", "1a", 0, 0, 0], ["Si", "2d", "1/3", "2/3", 0.5]], "relaxed_in": "r²SCAN", "starting_structure": "a calculated one from the Open Quantum Materials Database"}, "values": {"filled_shells": {"Zr 4d": {"electrons_per_atom": 3.2, "centre_eV": -1.57, "lower_mark_eV": -5.0, "upper_mark_eV": -0.3}, "Ti 3d": {"electrons_per_atom": 2.9, "centre_eV": -1.27, "lower_mark_eV": -4.0, "upper_mark_eV": -0.2}, "Ge 4s": {"electrons_per_atom": 1.3, "centre_eV": -9.08, "lower_mark_eV": -9.7, "upper_mark_eV": -6.8}, "Ge 4p": {"electrons_per_atom": 3.2, "centre_eV": -2.89, "lower_mark_eV": -4.4, "upper_mark_eV": -1.5}, "Si 3p": {"electrons_per_atom": 3.1, "centre_eV": -2.59, "lower_mark_eV": -4.2, "upper_mark_eV": -1.3}}, "states_at_the_fermi_level_per_eV_per_atom": 0.57, "mean_states_per_eV_per_atom_in_ranges_from_the_fermi_level": {"−1.5 to 0 eV": 0.94, "−0.3 to 0 eV": 0.85, "0 to 0.3 eV": 0.39, "0 to 1.5 eV": 0.73}, "shares_at_the_fermi_level_percent": {"Ti 3d": 51, "Zr 4d": 37, "Si 3p": 4, "Ge 4p": 1, "the rest": 6}, "states_at_the_fermi_level_per_eV_per_atom_of_its_element": {"Zr 4d": 0.64, "Ti 3d": 0.88, "Ge 4s": 0.013, "Ge 4p": 0.031, "Si 3p": 0.11}}, "ground_state": {"method": "r²SCAN", "program": "our DFT code", "energy_above_hull_meV_per_atom": 26, "magnetic_order": "none"}, "notes_on_the_results": {"notes": ["Within 1.5 eV of the Fermi level the density of states, per eV and atom and averaged over about 0.1 eV, is highest (1.71) at −0.65 eV. It stays above half of that from −1.03 to −0.18 eV. Within 1.5 eV of the Fermi level it is lowest (0.20) at −1.30 eV."]}, "run_times": {"this_property": ["Our DFT code, r²SCAN single point with density of states (9 atoms, 360 k-points, 2,178-point k-mesh for the density of states): 18 s on 16 vCPUs (AMD EPYC)."]}}